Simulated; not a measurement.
{"formula": "Ba3Ga3NbSi2O14", "space_group": "P321", "property": "Pockels effect", "method": {"name": "r²SCAN perturbation theory for χ⁽²⁾, the Raman tensors, the Born charges and the vibrations at Γ, in a clamped cell at 0 K and at low optical frequency", "program": "The DFT code, with our own scripts for combining those by Veithen, Gonze and Ghosez's formula", "known_error": "In our tests on ten bulk crystals with gaps over 1.5 eV in r²SCAN, a main entry was typically 16% from the measured one and 0.6 to 1.3 times it, but three or four times off against films of AlN and GaN, and other entries were rougher."}, "notes": ["r is in Voigt's notation, with x along a and z along c. Symmetry gives the entries that aren't listed, and all change sign in the inverted crystal.", "Each largest value is over all polarisations of the light and directions of the field. The field's sense, which isn't given, is the one that makes r positive, and its parts' signs follow that.", "A field E changes the refractive index n by −n³rE/2.", "The remaining notes are on the crystal's structure and ground state.", "In a wide-gap oxide of Ti, V, Nb, Ta, Mo or W, the gap in r²SCAN is typically 0 to 15% below the measured edge of absorption, by our tests."], "values": {"largest_r_pm_per_V": 1.15, "largest_n3r_pm_per_V": 6.97, "largest_n3r_over_the_permittivity_along_the_field_pm_per_V": 0.58, "of_the_largest_r": {"light_polarised": "at θ = 79° from z and φ = 30° from x", "field": "along b", "electrons_part_pm_per_V": 0.45, "ions_part_pm_per_V": 0.7, "clamped_permittivity_along_the_field": 12.0, "vibrations_that_give_most": [{"frequency_cm-1": 173, "part_pm_per_V": 0.36, "kinetic_energy": "48% on O and 39% on Ga"}, {"frequency_cm-1": 398, "part_pm_per_V": 0.19, "kinetic_energy": "95% on O"}, {"frequency_cm-1": 106, "part_pm_per_V": -0.15, "kinetic_energy": "37% on O, 35% on Ga and 24% on Ba"}]}, "r_pm_per_V": {"r11": 1.11, "r41": 0.22}, "electrons_parts_pm_per_V": {"r11": 0.47, "r41": 0.0}, "ions_parts_pm_per_V": {"r11": 0.64, "r41": 0.22}, "refractive_indices_for_light_polarised": {"across c": 1.82, "along c": 1.876}}, "structure": {"cell": {"a": 8.537, "c": 5.2}, "sites": [["Ba", "3e", 0.4305, 0, 0], ["Ga", "3f", 0.7438, 0, 0.5], ["Nb", "1a", 0, 0, 0], ["Si", "2d", "1/3", "2/3", 0.4805], ["O", "2d", "1/3", "2/3", 0.7872], ["O", "6g", 0.1096, 0.8925, 0.7737], ["O", "6g", 0.1758, 0.701, 0.3549]], "relaxed_in": "r²SCAN", "starting_structure": "a calculated one from the Materials Project"}, "ground_state": {"method": "r²SCAN", "program": "dft", "energy_above_hull_meV_per_atom": 0, "magnetic_order": "none"}, "notes_on_the_results": {"notes": ["The electrons' response keeps r²SCAN's own gap, which is about 4.1 eV on its k-mesh, though a mesh can miss the band edges. The cell is clamped, as above its acoustic resonances, so the part that a piezoelectric strain adds is left out.", "The product n³r is largest for about the same light and field as r.", "The ratio of n³r to the clamped permittivity along the field is largest for about the same light and field as r."]}, "run_times": {"this_property": ["r²SCAN DFPT Raman tensors and χ⁽²⁾ with their ground state (23 atoms, 12 k-points, 36-point k-mesh for the density and further k-points of its own for the field's response): 1.9 min on 16 vCPUs (AMD EPYC).", "r²SCAN DFPT Γ-point phonons, permittivity and Born charges with their ground state (23 atoms, 36 k-points, further k-points of its own for the field's response): 99 s on 16 vCPUs (Intel Xeon).", "Together these used 57 vCPU-minutes."]}}